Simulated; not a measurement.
{"formula": "AuIn8Sn2", "space_group": "C2/m", "property": "Mössbauer parameters", "of": {"nucleus": "197Au"}, "method": {"name": "r²SCAN", "program": "dft", "known_error": "Those of linear gold(I) were 11 to 38% too small, and those of square-planar gold(III) up to 1.9 mm/s off, most of all where the measured one is near zero."}, "notes": ["Spin–orbit coupling is left out, which can move the gradients at and beside Au, In and Sn. In our tests it moved some heavy elements' by next to nothing, and Bi's in Bi₂Se₃ by over half.", "The line was fitted to shifts from −1.47 to +2.45 mm/s, so one outside that range may be further off.", "The remaining notes are on the crystal's structure and ground state.", "r²SCAN puts grey tin, the reference for Sn, about 0.1 eV per atom too far below white tin, the metal (against the real difference in Mehl et al., arXiv:2010.07168). So a metal's formation energy can be about 0.1 eV too high for each Sn atom, as our fit to measured intermetallics also finds, with a wide scatter. That changes its energy above the hull only where elemental Sn is a competing phase."], "structure": {"cell": {"a": 17.361, "b": 5.166, "c": 6.716, "beta": 104.67}, "sites": [["Au", "2a", 0, 0, 0], ["In", "4i", 0.1137, 0, 0.7655], ["In", "4i", 0.1565, 0, 0.2863], ["In", "4i", 0.2969, 0, 0.9378], ["In", "4i", 0.5038, 0, 0.7712], ["Sn", "4i", 0.3462, 0, 0.4509]], "relaxed_in": "r²SCAN", "starting_structure": "a calculated one from the Alexandria database"}, "values": {"sites": {"Au": {"isomer_shift_mm_per_s": null, "quadrupole_splitting_mm_per_s": -0.78, "Vzz_1e21_V_per_m2": -7.34, "asymmetry": 0.08, "Vzz_axis": "towards a neighbouring In"}}}, "ground_state": {"method": "r²SCAN", "program": "dft", "energy_above_hull_meV_per_atom": null, "magnetic_order": "none"}, "notes_on_the_results": {"notes": ["The parameters are for atoms at rest. Velocities are for the γ ray of 77.3 keV. The splitting has the sign of eQVzz, for the ground level's tabulated quadrupole moment Q of +547 mb (Stone, IAEA, INDC(NDS)-0833, 2021).", "At Au the isomer shift comes out as +3.44 mm/s.", "At Au, a coarser mesh of k-points changes the quadrupole splitting by 0.10 mm/s.", "By Löwdin's projections in the DFT code, Au's d orbitals hold 9.63 electrons, and dxy + dx²−y² − (dxz + dyz)/2 − dz² is +0.03, with z along the axis of Vzz. These counts move charge from anions to cations, so they compare only between sites with like neighbours, and to about 0.03 electron. A positive imbalance makes Vzz more positive, but uneven p orbitals, which aren't counted, often outweigh it.", "The isomer shift is against a source in Pt, from the density at the nucleus by a straight line that is fitted to the measured shifts of 12 sites. It misses those by nearly a fifth of their range, so the shift isn't given as a value.", "The remaining notes are on the crystal's structure and ground state.", "We don't give the energy above the hull, which is in doubt."]}, "run_times": {"this_property": ["r²SCAN single point with electric field gradients (11 atoms, 800 k-points): 39 s on 16 vCPUs (Intel Xeon).", "r²SCAN single point with electric field gradients on a coarser k-mesh as a check (11 atoms, 360 k-points): 82 s on 4 vCPUs (Intel Xeon).", "r²SCAN single point (11 atoms, 360 k-points): 20 s on 16 vCPUs (AMD EPYC).", "Together these used 21 vCPU-minutes."]}}